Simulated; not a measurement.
{"formula": "Ca2Zn3Ge", "space_group": "Fmmm", "property": "Bader charges", "method": {"name": "r²SCAN, with Bader's analysis of the density", "program": "our DFT code", "known_error": "In our tests on over 100 crystals, our DFT code's and VASP's mean charges of an element differed by 0.01 e in the median, and by about 0.3 e at most, in perchlorates, where our DFT code's match a calculation with all the electrons."}, "notes": ["Sites are numbered by element in the order of the structure's list, and are given only where an element's atoms differ by 0.05 e or more.", "A Bader charge is not an oxidation state: in a salt it's usually smaller, and in an alloy it also counts how the atoms share the space.", "Our own script averages the atoms' charges, and gives any maximum of the density on a bond between two like atoms of a non-metal or metalloid to those atoms.", "Electrons between the atoms, as in an electride, count as an atom's unless the density has a maximum there."], "values": {"mean_charges_e": {"Ca": 1.37, "Zn": -0.5, "Ge": -1.23}, "charges_of_unlike_sites_e": {"Zn1": -0.45, "Zn2": -0.53}, "mean_basin_volumes_Å3": {"Ca": 14.1, "Zn": 22.6, "Ge": 29.6}}, "structure": {"cell": {"a": 7.388, "b": 8.883, "c": 15.312}, "sites": [["Ca", "8f", 0.25, 0.25, 0.25], ["Ca", "8g", 0.2454, 0, 0], ["Zn", "8i", 0, 0, 0.1669], ["Zn", "16m", 0, 0.2487, 0.4172], ["Ge", "8i", 0, 0, 0.3353]], "relaxed_in": "r²SCAN", "starting_structure": "a calculated one from the Alexandria database"}, "ground_state": {"method": "r²SCAN", "program": "our DFT code", "energy_above_hull_meV_per_atom": 32, "magnetic_order": "none"}, "notes_on_the_results": {"notes": ["The remaining notes are on the crystal's structure and ground state.", "Another structure of this formula, one from OQMD in space group Pmc2_1, lies 17 meV per atom below the crystal."]}, "run_times": {"this_property": ["Our DFT code, r²SCAN single point with Bader charges (12 atoms, 384 k-points): 13 s on 16 vCPUs (AMD EPYC)."]}}